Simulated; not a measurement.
{"material": "amorphous SiO₂/largely crystalline HfO₂ with an oxide layer of 50% Mg and 50% W, at 3.6×10¹⁴ cations/cm²", "family": "thinner and thicker dipole layers between amorphous silica and largely crystalline hafnia", "design": {"dopant": "Mg", "codopant": "W", "share": 50, "cations": 4}, "added_cations_1e14_per_cm2": {"Mg": 1.81, "W": 1.81}, "method": "Learned potentials made this structure. NEP89 quenched the two films, and PET-MAD relaxed them, and then, with every mass set to 25 u, melted the middle of the stack at 5000 K, held it at 3200 K for 4.5 ps, cooled it to 1400 K in 9 ps and then to 100 K, and relaxed it. r²SCAN at 500 eV (PAW, Γ point, dipole correction) then relaxed it for up to 12 steps, towards 0.12 eV/Å. Atoms tagged 0 stayed where the potentials put them, and those tagged 2 moved as one body. The undoped stacks' and crystalline oxides' values were calculated beforehand in the DFT code, with the same PAW files. A threshold shift is the vacuum step of a blank, which is the same stack with a layer of HfO₂, less this stack's. The blank's layer has as many cations as this one. What HSE06 adds to the blank is taken from a blank with eight. No cell was tested for whether bonds still join the silica to the hafnia.", "check_against_measurements": "At this dose the method failed its check. With La, Al and Y, mean shifts from the blank were 0.165 V off, where predicting no shift gives 0.166, though the three came out in the measured order. From the stack with no layer, which wasn't the check's zero, they were 0.05 V off. The measured values were interpolated or scaled from other doses, and the other elements and quantities are unchecked at this one. Measured with Mg alone, in other stacks: −0.2 V (Ritzenthaler et al., ICICDT 2015) and −0.5 V (Sato et al., VLSI Symposium 2008), both at unknown doses. No measured shift was compared for W.", "limits": "There is no silicon channel, gate metal or fixed charge, and the layer was put at the interface by hand. The potentials have no explicit long-range electrostatics. PET-MAD's energies favour large dipoles more than r²SCAN's do, so it probably exaggerates differences between layers. The slab's free faces can set its gap. The melt's height is fixed by an assumed volume for each oxide, which the added thickness mostly repeats.", "note": "This is one small glass. Its step scatters from glass to glass by 0.6 to 1.2 V, depending on the layer, so only the mean of many is a prediction. A state's shares are as the DFT code divides it among the atoms, and another division would give other shares.", "zero_of_the_shifts": "The blank only adds HfO₂ to HfO₂, which should shift nothing, yet its vacuum step lies 0.21 ± 0.05 V from that of the stack with no layer, for an unknown cause. So the zero of these shifts is unsure by about that much, and those from the blank were mostly more negative than the measured ones.", "threshold_shift_of_all_cells_V": {"mean": -0.209, "standard_error": 0.069, "cells": 128, "mean_from_the_stack_with_no_layer": 0.004}, "r2SCAN": {"vacuum_step_hafnia_less_silica_eV": -2.485, "slab_gap_eV": 1.787, "highest_filled_state_shares": {"O": 0.94, "Si": 0.04, "Hf": 0.0, "Mg": 0.02, "W": 0.0}, "lowest_empty_state_shares": {"O": 0.37, "Si": 0.01, "Hf": 0.08, "Mg": 0.01, "W": 0.54}, "threshold_shift_V": 1.565, "largest_force_left_eV_per_angstrom": 0.115, "dopants": {"Mg": {"effective_coordination_number": 3.95, "oxygen_bond_angstrom": 2.002, "share_of_its_oxygens_on_Si": 0.71, "share_of_its_oxygens_on_Hf": 0.14}, "W": {"effective_coordination_number": 5.07, "oxygen_bond_angstrom": 1.863, "share_of_its_oxygens_on_Si": 0.18, "share_of_its_oxygens_on_Hf": 0.73}}, "Si_O_Si_bridges": 43, "oxygens_on_one_Si": 10, "O_O_bonds": 0}, "structure_from_the_learned_potentials": {"cell_angstrom": [10.5, 10.5, 28.0], "elements": "O Si O Si O O O O O O Si O Si O O O O Si O Si O O O Si O O Si O O O O Si Si Si O O Si O Si O O O O O O O Si Si Si O Si O Si Si O Si O O O O Si O Si Si O O O O O O Si O O Hf O O Hf Hf Hf Hf O Hf O O Hf O Hf Hf Hf Hf O Hf O O O Hf O O Hf Hf O O O O O O O O O O O Hf Hf O O O O O Hf O Hf Hf O Hf Hf O O O Hf O O O O O O O Hf O O O O O O O Mg O Mg O O O W O W O O O", "tags": "011100111010010010100100011001100000111000110001110100000111101111111011211212222112122221111221122112222122121211212221211211122221121111121211111111111111", "positions_angstrom": [[3.092, 1.121, 7.652], [10.046, 8.286, 11.931], [5.275, 5.993, 9.828], [6.217, 0.126, 10.327], [2.183, 6.984, 5.861], [3.866, 6.94, 7.902], [1.54, 2.217, 9.628], [9.33, 7.1, 12.979], [4.246, 5.226, 12.811], [9.058, 6.115, 8.57], [3.243, 10.258, 10.887], [5.565, 9.463, 7.494], [1.804, 0.98, 8.618], [10.305, 7.558, 10.501], [3.583, 2.873, 5.838], [0.832, 9.074, 6.5], [6.578, 1.499, 9.52], [8.568, 6.41, 7.06], [2.121, 10.234, 9.666], [7.041, 9.083, 8.056], [3.903, 4.361, 8.135], [3.159, 9.204, 12.081], [1.005, 6.893, 8.173], [4.42, 4.039, 6.621], [9.868, 6.897, 6.171], [5.82, 7.874, 13.039], [7.062, 1.398, 13.11], [9.535, 0.22, 5.492], [8.294, 2.97, 8.121], [0.502, 1.214, 11.953], [4.667, 10.27, 10.157], [8.001, 0.454, 6.024], [0.483, 0.132, 6.226], [3.167, 1.306, 6.047], [6.786, 10.088, 5.286], [8.024, 4.979, 6.437], [1.6, 5.045, 11.088], [7.01, 5.586, 12.341], [7.739, 4.2, 12.058], [7.524, 7.674, 7.302], [7.779, 2.079, 5.846], [0.487, 0.898, 7.673], [6.982, 9.307, 9.672], [0.354, 5.044, 10.044], [7.997, 10.326, 7.553], [5.934, 3.531, 6.828], [3.774, 6.914, 6.257], [7.913, 2.436, 9.606], [1.694, 2.08, 11.24], [0.695, 8.919, 12.811], [7.532, 3.424, 6.77], [4.15, 7.03, 14.866], [3.947, 5.738, 9.008], [5.308, 9.598, 5.897], [4.627, 8.132, 5.546], [0.841, 7.464, 6.649], [4.285, 0.281, 5.48], [7.743, 3.772, 10.499], [6.506, 0.443, 11.894], [9.175, 9.613, 11.55], [9.464, 0.712, 11.739], [4.343, 5.45, 5.793], [10.438, 6.432, 9.328], [5.081, 8.278, 14.411], [8.996, 1.487, 10.384], [1.08, 5.882, 12.406], [1.857, 3.588, 11.746], [2.789, 5.691, 10.215], [8.671, 1.109, 13.105], [1.712, 0.873, 5.415], [10.198, 5.62, 13.229], [6.95, 2.995, 12.829], [3.769, 3.126, 20.707], [6.637, 5.064, 17.178], [10.312, 1.686, 18.145], [8.97, 8.372, 22.662], [2.189, 9.658, 13.853], [10.267, 3.121, 22.29], [2.355, 8.373, 21.189], [5.019, 3.121, 22.291], [6.49, 10.121, 20.899], [4.452, 1.306, 15.282], [5.573, 6.98, 17.856], [9.019, 6.62, 20.704], [9.328, 10.311, 18.499], [8.969, 1.374, 22.661], [10.266, 6.62, 22.289], [10.268, 10.12, 22.29], [7.604, 1.371, 21.186], [1.339, 8.385, 17.193], [2.911, 8.377, 18.993], [3.435, 3.182, 18.452], [1.959, 3.22, 17.069], [9.019, 10.12, 20.704], [3.721, 8.374, 22.665], [9.309, 6.636, 18.529], [3.023, 1.232, 11.636], [3.72, 4.878, 22.666], [2.354, 4.874, 21.19], [3.786, 6.456, 18.592], [8.073, 9.746, 16.997], [0.911, 4.872, 22.712], [3.72, 1.374, 22.664], [8.97, 4.873, 22.662], [1.242, 6.623, 20.901], [10.486, 6.897, 16.878], [9.02, 3.122, 20.703], [6.163, 8.37, 22.71], [7.681, 3.419, 17.003], [6.492, 3.121, 20.901], [0.185, 10.142, 16.886], [5.018, 10.12, 22.291], [1.488, 1.169, 16.96], [7.766, 8.252, 19.027], [6.162, 1.371, 22.712], [10.362, 8.469, 18.806], [1.241, 3.122, 20.902], [1.241, 10.123, 20.901], [7.605, 4.871, 21.186], [7.948, 1.316, 19.09], [2.354, 1.373, 21.19], [1.006, 5.19, 16.456], [2.573, 4.869, 19.148], [7.604, 8.372, 21.186], [3.896, 10.26, 18.62], [4.828, 4.541, 17.956], [2.688, 10.035, 17.139], [3.769, 10.123, 20.706], [5.018, 6.621, 22.29], [6.49, 6.621, 20.899], [3.77, 6.624, 20.706], [4.456, 3.223, 14.849], [10.207, 4.718, 18.075], [0.912, 8.372, 22.714], [2.328, 0.995, 14.997], [2.54, 1.345, 19.032], [8.881, 3.126, 18.526], [7.794, 4.999, 19.058], [7.912, 6.743, 16.983], [0.912, 1.371, 22.714], [5.585, 9.543, 17.914], [6.162, 4.87, 22.712], [4.259, 9.685, 14.579], [4.381, 1.551, 17.295], [5.396, 6.429, 11.634], [10.406, 5.268, 14.78], [7.381, 6.87, 13.728], [1.688, 8.46, 15.25], [6.053, 5.352, 15.248], [2.44, 6.552, 17.169], [4.261, 5.09, 14.537], [6.391, 8.291, 15.47], [6.883, 8.416, 17.301], [2.569, 4.986, 15.092], [6.242, 1.066, 14.454], [9.278, 4.438, 12.592]]}, "structure_after_r2SCAN": {"cell_angstrom": [10.5, 10.5, 28.0], "elements": "O Si O Si O O O O O O Si O Si O O O O Si O Si O O O Si O O Si O O O O Si Si Si O O Si O Si O O O O O O O Si Si Si O Si O Si Si O Si O O O O Si O Si Si O O O O O O Si O O Hf O O Hf Hf Hf Hf O Hf O O Hf O Hf Hf Hf Hf O Hf O O O Hf O O Hf Hf O O O O O O O O O O O Hf Hf O O O O O Hf O Hf Hf O Hf Hf O O O Hf O O O O O O O Hf O O O O O O O Mg O Mg O O O W O W O O O", "tags": "011100111010010010100100011001100000111000110001110100000111101111111011211212222112122221111221122112222122121211212221211211122221121111121211111111111111", "positions_angstrom": [[3.092, 1.121, 7.652], [10.087, 8.327, 11.855], [5.328, 5.977, 9.732], [6.238, 0.182, 10.295], [2.183, 6.984, 5.861], [3.866, 6.94, 7.902], [1.601, 2.193, 9.66], [9.42, 7.169, 12.948], [4.354, 5.36, 12.548], [9.058, 6.115, 8.57], [3.278, 10.192, 10.776], [5.565, 9.463, 7.494], [1.804, 0.98, 8.618], [10.288, 7.554, 10.454], [3.583, 2.873, 5.838], [0.832, 9.074, 6.5], [6.607, 1.549, 9.502], [8.568, 6.41, 7.06], [2.115, 10.2, 9.619], [7.041, 9.083, 8.056], [3.903, 4.361, 8.135], [3.294, 9.057, 11.895], [1.005, 6.893, 8.173], [4.42, 4.039, 6.621], [9.868, 6.897, 6.171], [5.989, 8.073, 12.744], [7.126, 1.495, 13.044], [9.535, 0.22, 5.492], [8.294, 2.97, 8.121], [0.507, 1.243, 11.971], [4.679, 10.414, 10.062], [8.001, 0.454, 6.024], [0.483, 0.132, 6.226], [3.167, 1.306, 6.047], [6.786, 10.088, 5.286], [8.024, 4.979, 6.437], [1.642, 5.031, 11.06], [7.115, 5.7, 12.221], [7.8, 4.286, 11.988], [7.524, 7.674, 7.302], [7.779, 2.079, 5.846], [0.487, 0.898, 7.673], [6.97, 9.328, 9.676], [0.385, 5.022, 10.026], [7.997, 10.326, 7.553], [5.934, 3.531, 6.828], [3.774, 6.914, 6.257], [7.944, 2.466, 9.598], [1.728, 2.06, 11.267], [0.802, 8.997, 12.602], [7.532, 3.424, 6.77], [4.298, 7.235, 14.543], [3.947, 5.738, 9.008], [5.308, 9.598, 5.897], [4.627, 8.132, 5.546], [0.841, 7.464, 6.649], [4.285, 0.281, 5.48], [7.809, 3.825, 10.45], [6.518, 0.526, 11.864], [9.174, 9.639, 11.526], [9.483, 0.731, 11.705], [4.343, 5.45, 5.793], [10.447, 6.408, 9.31], [5.192, 8.505, 14.067], [9.031, 1.511, 10.359], [1.137, 5.898, 12.352], [1.942, 3.576, 11.735], [2.807, 5.704, 10.197], [8.714, 1.164, 13.068], [1.712, 0.873, 5.415], [10.248, 5.678, 13.158], [7.012, 3.086, 12.763], [3.953, 3.376, 20.378], [6.81, 5.296, 16.872], [10.432, 1.928, 17.787], [9.153, 8.622, 22.333], [2.301, 9.852, 13.539], [10.45, 3.371, 21.961], [2.539, 8.623, 20.86], [5.202, 3.371, 21.962], [6.674, 10.371, 20.57], [4.542, 1.515, 15.063], [5.772, 7.222, 17.568], [9.202, 6.87, 20.375], [9.462, 10.527, 18.163], [9.153, 1.624, 22.332], [10.45, 6.87, 21.96], [10.451, 10.37, 21.962], [7.787, 1.621, 20.857], [1.53, 8.618, 16.916], [3.09, 8.626, 18.676], [3.606, 3.418, 18.152], [2.122, 3.442, 16.793], [9.202, 10.37, 20.375], [3.904, 8.624, 22.336], [9.477, 6.879, 18.208], [2.962, 1.068, 11.718], [3.904, 5.128, 22.337], [2.538, 5.124, 20.861], [3.976, 6.696, 18.266], [8.253, 9.956, 16.627], [1.094, 5.121, 22.383], [3.904, 1.624, 22.335], [9.154, 5.123, 22.334], [1.425, 6.873, 20.572], [10.699, 7.113, 16.614], [9.204, 3.372, 20.374], [6.347, 8.62, 22.381], [7.868, 3.674, 16.663], [6.675, 3.371, 20.572], [0.352, 10.352, 16.619], [5.201, 10.37, 21.962], [1.615, 1.403, 16.634], [7.924, 8.541, 18.696], [6.346, 1.621, 22.384], [10.519, 8.706, 18.518], [1.425, 3.372, 20.574], [1.425, 10.373, 20.573], [7.788, 5.121, 20.857], [8.104, 1.56, 18.773], [2.537, 1.623, 20.861], [1.211, 5.385, 16.248], [2.743, 5.12, 18.822], [7.787, 8.622, 20.858], [4.072, 10.516, 18.298], [4.986, 4.789, 17.622], [2.867, 10.305, 16.83], [3.953, 10.372, 20.377], [5.201, 6.87, 21.961], [6.674, 6.871, 20.57], [3.954, 6.874, 20.377], [4.609, 3.426, 14.611], [10.383, 4.961, 17.865], [1.096, 8.622, 22.385], [2.431, 1.221, 14.724], [2.692, 1.588, 18.727], [9.045, 3.365, 18.195], [7.939, 5.247, 18.738], [8.092, 6.983, 16.644], [1.096, 1.621, 22.385], [5.735, 9.796, 17.512], [6.346, 5.12, 22.383], [4.375, 9.906, 14.246], [4.571, 1.803, 17.063], [5.586, 6.608, 11.435], [10.479, 5.307, 14.7], [7.427, 6.974, 13.64], [1.869, 8.715, 14.997], [6.213, 5.593, 14.953], [2.662, 6.801, 16.848], [4.392, 5.294, 14.267], [6.506, 8.502, 15.149], [7.037, 8.654, 16.95], [2.698, 5.188, 14.811], [6.359, 1.191, 14.416], [9.336, 4.488, 12.54]]}, "run_times": ["melt and quench of 2 cells with the learned potential PET-MAD, 64 runs (156 atoms): 2,168 to 6,032 s each on 4 vCPUs (AMD EPYC, Intel Xeon).", "r²SCAN relaxation, 128 runs (156 atoms): 76 to 901 s each on 16 vCPUs (AMD EPYC, Intel Xeon).", "HSE06 single point, 4 runs (156 atoms): 387 to 695 s each on 16 vCPUs (AMD EPYC)."]}